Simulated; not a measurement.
{"formula": "Sr2NdBiO6", "space_group": "P2_1/c", "property": "surface energy and band edges", "of": {"face": "(1 1 -3)", "termination": "3 O, with O at 0.27 Å beneath it as cut"}, "method": {"name": "r²SCAN on a slab, with HSE06 for the band edges that are marked so", "program": "our DFT code", "known_error": "In our tests on ten faces, ionisation energies were on average 0.4 eV off in HSE06 and 0.8 in r²SCAN, and up to 1.1 and 1.7 too low (MgO), and seven faces' affinities 0.3 and 0.4 eV off on average, and up to 0.9 and 1.2; the surface energy is untested."}, "notes": ["The band edges are the crystal's own, and leave out the face's states in the gap.", "The cut breaks 11.6 Sr–O (2.53 to 3.06 Å), 3.9 Bi–O (2.11 to 2.12 Å) and 3.9 Nd–O (2.35 Å) bonds per nm², for the two new faces together.", "The band edges leave out the 4f levels of Nd, which may really lie in the gap and set the ionisation energy or the affinity.", "The slab is bare and stoichiometric. A learned potential (PET-OMat) chose its cut and starting positions, from which r²SCAN relaxed it, with its middle held. A reconstruction may have been missed.", "The remaining notes are on the crystal's structure and ground state.", "Nd is calculated as trivalent, with its 4f electrons held in the core, so their moment and levels are left out. Its PAW file is pslibrary's, regenerated with an added f projector that was set by agreement with VASP.", "The gap in r²SCAN is usually too narrow, but the 4f levels that are left out, above all Pr's and Tb's, can really lie inside a wide gap, and make the real one narrower still.", "The ground state's values with spin–orbit coupling are our DFT code's without it, plus the changes that VASP finds in r²SCAN, since our DFT code can't add it with our PAW files that hold 4f electrons in the core."], "caution": "The crystal's structure or ground state is in some doubt; see the notes after the results.", "values": {"surface_energy_J_per_m2": 1.1, "ionisation_energy_eV": 6.3, "electron_affinity_eV": 3.73, "ionisation_energy_hse06_eV": 7.03, "electron_affinity_hse06_eV": 3.44, "gap_at_face_eV": 1.67, "filled_surface_states_above_valence_top_eV": 0.56, "empty_surface_states_below_conduction_bottom_eV": 0.34, "tensile_surface_stress_averaged_over_directions_N_per_m": 0.4, "outer_atoms_move_out_from_slab_middle_A": {"O": {"least": -0.36, "greatest": -0.13}}}, "structure": {"cell": {"a": 5.962, "b": 6.133, "c": 10.38, "beta": 124.77}, "sites": [["Sr", "4e", 0.263, 0.048, 0.7495], ["Nd", "2a", 0, 0, 0], ["Bi", "2d", 0.5, 0, 0.5], ["O", "4e", 0.1618, 0.0416, 0.2649], ["O", "4e", 0.2677, 0.6911, 0.0518], ["O", "4e", 0.3722, 0.217, 0.0583]], "relaxed_in": "r²SCAN", "starting_structure": "a measured one from the Crystallography Open Database", "slab": {"atoms": 120, "thickness_A": 18.1, "surface_cell": {"a": 8.55, "b": 12.1, "gamma": 89.0}}}, "ground_state": {"method": "r²SCAN", "program": "our DFT code", "energy_above_hull_meV_per_atom": 0, "magnetic_order_without_4f_moments": "none"}, "notes_on_the_results": {"notes": ["The values leave out spin–orbit coupling, which takes the crystal's gap from 2.57 to 2.56 eV, and can move both band edges.", "Another cut of this face gives 1.03 J/m².", "The remaining notes are on the crystal's structure and ground state.", "Learned potentials relaxed some other structures of this formula and put them higher, and DFT didn't calculate them, so one may still be lower."]}, "run_times": {"this_property": ["The learned potential PET-OMat, first guess at the structure, which DFT may not use (20 atoms): 14 s on 4 vCPUs (Intel Xeon).", "The learned potential PET-OMat, screening and relaxations of candidate slabs, 3 runs (at most 128 atoms): from 2.2 min (1 face) to 14 min (14 faces) on 16 vCPUs, summing to 18 min.", "Our DFT code, r²SCAN relaxation in a fixed cell, 8 runs (cell with vacuum): from 24 s (40 atoms, 6 k-points, 6 steps) to 83 s (120 atoms, 4 k-points, 7 steps) on 16 vCPUs, summing to 6.7 min.", "Our DFT code, r²SCAN single point, 15 runs: from 12 s (40 atoms, 6 k-points, cell with vacuum) to 4.1 min (60 atoms, 90 k-points, cell with vacuum) on 16 vCPUs, summing to 13 min.", "Our DFT code, r²SCAN single point, 4 runs: from 16 s (20 atoms, 48 k-points) to 42 s (40 atoms, 6 k-points, cell with vacuum) on 4 vCPUs (AMD EPYC), summing to 95 s.", "Our DFT code, r²SCAN single point with band energies, 4 runs (cell with vacuum): from 99 s (60 atoms, 16 k-points, bands at 29 k-points) to 2.8 min (60 atoms, 12 k-points, bands at 29 k-points) on 16 vCPUs, summing to 9.3 min.", "Our DFT code, r²SCAN single point with band energies, 2 runs (20 atoms, bands at 1 k-point): 15 s (36 k-points) and 15 s (24 k-points) on 4 vCPUs (AMD EPYC).", "Our DFT code, HSE06 single point with band energies (20 atoms, 36 k-points, bands at 6 k-points): 2.6 min on 16 vCPUs (AMD EPYC).", "Our DFT code, HSE06 single point, 2 runs (80 atoms, 2 k-points, cell with vacuum): 14 to 24 min each on 32 vCPUs (AMD EPYC).", "Our DFT code, HSE06 single point, 2 runs (40 atoms, 6 k-points, cell with vacuum): 12 to 15 min each on 16 vCPUs.", "Together these used 41 vCPU-hours.", "These runs were for 5 cuts of its faces together."]}}